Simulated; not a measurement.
{"film": "amorphous In–Ga–Zn oxide (In:Ga:Zn = 3:1:2)", "defect": "an oxygen vacancy", "method": "Plane-wave PAW DFT in VASP 6.6.1, with the potentials In_d, Ga_d_GW, Zn, O and H, at 450 eV, in a periodic amorphous cell of about 72 metal atoms, made self-consistent at the one k-point (¼, ¼, ¼). Each run begins with a rough one in PBEsol, which in a charged cell gives a BRMIX warning, as it starts from neutral atoms. Every run is a single point at a structure that r²SCAN relaxed in our DFT code, in a cell that a learned potential had quenched. A defect's structure is a minimum from a search about one site. It needn't be the lowest there, nor its charge the stable one. The cell has one defect for about 100 O, and a uniform background cancels any charge. Its O are matched to the perfect film's by the least movement, which also names any vacant site, and a distance from the defect is from the nearest of that site and its H. r²SCAN and LAK are meta-GGAs, and HSE06 is a screened hybrid. A shift is a core electron's binding energy, as XPS sees it, less its element's mean in the perfect cell. An initial-state shift has no hole, and is that of the depth of r²SCAN's 1s level, for the metals too. A shift with the hole comes from the cost in total energy of taking an electron from one atom's O 1s, In 3d, Ga 2p or Zn 2p shell and out of the cell, while the valence electrons relax, without spin, and the atoms and the other core electrons are held. That cost less the 1s level's depth is set against its mean over eight O, or two atoms of that metal, drawn at random from the perfect cell, and the difference is added to the initial-state shift. A defect's cell is aligned with the perfect one on the levels of the half of the atoms that lie furthest from the defect. The atoms described are any hydroxyl's O, the nearest metal to any H on metal and, where electrons are trapped, the nearby metal or pair of metals whose spheres gain most s electrons in r²SCAN. Beside an H, those must also match the metals that hold the electrons in our DFT code. If that leaves no O or no metal, the most changed one is added, which is that within 4 Å whose 1s level the defect moves most, up or down. In, Ga and Zn count as bonded to O within 2.65, 2.35 and 2.5 Å, and to H within 2.45, 2.2 and 2.25, and H to O within 1.3.", "film's_making": "The film is modelled by 7 cubic, periodic and stoichiometric cells of 168 atoms, with no surface and no hydrogen of their own. A learned potential cooled each from a melt, at 10 K/ps from 1,900 to 700 K, at no pressure. 1 more of this film's cells was dropped for beginning to crystallise. r²SCAN relaxed the cells to zero pressure, though a cube keeps a shear stress of about 1 GPa, and aged them: it put a vacancy (neutral, and +2) or a proton at each O, or a hydride beside each metal atom, relaxed, undid that and relaxed again, and kept any form that was over 0.04 eV lower with no O–O or metal–metal bond. A wider search can still find lower ones. A sputtered or ALD film isn't made so, and its structure may differ.", "known_errors": "An initial-state shift can have the wrong sign beside a defect: in our first 450 or so defects, r²SCAN's hole added 0.4 to 1.0 eV at a hydroxyl, and took 0.3 to 1.0 eV from a metal with trapped electrons, 0.2 ± 0.1 from a hydride's metal and 0.1 ± 0.2 from an O beside a vacancy. Beside a charged defect that was alone, with no free carriers, the shifts would be roughly 0.2 eV higher for each positive charge and lower for each negative one, which can be 100% of them, and that isn't added. The few drawn atoms leave the zero of the shifts with a hole unsure by about 0.04 eV, or 8% of a shift of 0.5 eV. In five defects' cells, a cutoff of 600 eV or four k-points moved r²SCAN's shifts by at most 0.01 eV, or 2% of their mean size. Between gases, such shifts were within about 5% of those of PySCF with all electrons, though each metal had only two or three gases. No larger cell was tried, and no second code has repeated a film.", "lab_check": "Against hydroxyls' measured O 1s shifts in eight crystalline hydroxides and oxyhydroxides, r²SCAN's were 14% (0.16 eV) off on average, mostly too small, which passes our bar of 25%. LAK's and HSE06's were 12% off. In amorphous InGaZnO₄, ZnGa₂O₄ and ZnAl₂O₄, seven separations of O 1s from a metal's line, less the same in that metal's own oxide, were 92% (0.23 eV) off in r²SCAN, which misses that bar, though the sources themselves scatter by 0.1 to 0.3 eV. The shifts of metal–metal bonds in GaSe and InSe had the right sign and were 33% too small, but are too few for a test. No shift at a vacancy or a hydride was checked.", "series": "XPS shifts: oxygen vacancies in amorphous In–Ga–Zn oxide (In:Ga:Zn = 3:1:2)", "cell": {"name": "cell 6, site 90", "atoms_with_no_defect": "In36 Ga12 Zn24 O96", "side_Å": 12.86, "film's_density_g/cm³": 6.19}, "charge": "+2", "metals_about_the_vacant_site_in_the_perfect_film": "In3", "atoms_within_4_Å_of_the_defect_or_described_below,_by_their_numbers_in_this_cell,_xyz_in_Å": "the vacant site: 0.00 0.00 0.00; O 150: -1.79 1.67 0.09; In 26: 0.05 2.44 0.53; In 2: -1.84 0.69 -1.68; O 132: -2.13 -1.38 -0.76; O 126: 1.09 2.28 -1.30; O 149: 2.99 0.25 -0.12; In 9: 2.47 -1.62 -0.67; O 117: -0.36 0.41 -3.11; Zn 63: -0.91 -2.84 -1.24; Zn 65: 1.58 1.07 -2.86; O 159: 1.02 -3.06 -1.34; O 130: 1.85 2.43 1.72; O 111: 2.31 -0.85 -2.66; Zn 57: 2.97 2.24 -0.43; O 78: 2.57 -2.58 1.12; Ga 40: -3.44 -1.63 0.54; O 102: 2.71 -0.06 2.76; O 161: -1.31 0.93 3.53", "atoms": [{"line": "O 1s of atom 117", "is": "the most changed O within 4 Å", "neighbours_(and_how_many_O_each_metal_has)": "Ga at 1.88 Å (5 O), Zn at 2.07 Å (5 O), In at 2.08 Å (5 O), Zn at 2.27 Å (5 O)", "from_the_defect_Å": 3.16, "in_the_perfect_film": "Ga at 1.92 Å (5 O), Zn at 2.07 Å (4 O), In at 2.14 Å (5 O), Zn at 2.22 Å (5 O)", "moved_from_there_Å": 0.3, "initial-state_shift_in_r²SCAN_eV": 0.09, "of_which_the_change_from_the_perfect_film_eV": -0.31, "shift_with_the_hole_eV": {"r²SCAN": 0.08, "LAK": 0.07, "HSE06": 0.09}}, {"line": "Zn 2p of atom 57", "is": "the most changed metal within 4 Å", "neighbours": "O at 2.01, 2.08, 2.11, 2.13, 2.18 and 2.43 Å; nearest metal Ga at 2.77 Å", "from_the_defect_Å": 3.75, "in_the_perfect_film": "O at 2.07, 2.08, 2.14, 2.15, 2.17 and 2.43 Å; nearest metal Ga at 2.82 Å", "moved_from_there_Å": 0.13, "initial-state_shift_in_r²SCAN_eV": -0.23, "of_which_the_change_from_the_perfect_film_eV": -0.3, "shift_with_the_hole_eV": {"r²SCAN": -0.11, "LAK": -0.03, "HSE06": -0.15}}], "other_atoms_within_4_Å": {"columns": "the atom (and its neighbours), its distance from the defect in Å, its initial-state shift in r²SCAN, and the change in that from the perfect film, in eV", "rows": ["O 150 (In2Zn, was In3Zn) 2.45 0.08 0.03", "In 26 (5 O) 2.50 0.18 0.03", "In 2 (5 O) 2.58 -0.05 -0.22", "O 132 (InGaZn2) 2.65 0.66 0.00", "O 126 (In2Zn2) 2.84 -0.17 0.03", "O 149 (InGaZn, was In2GaZn) 3.01 -0.48 -0.29", "In 9 (5 O) 3.03 -0.12 0.03", "Zn 63 (4 O) 3.23 0.42 0.13", "Zn 65 (5 O) 3.44 -0.15 -0.23", "O 159 (In2Zn2) 3.49 0.48 0.13", "O 130 (In2Zn2) 3.50 -0.12 -0.02", "O 111 (In2Zn2) 3.62 0.00 0.08", "O 78 (InGaZn) 3.81 -0.25 0.04", "Ga 40 (4 O) 3.85 0.38 -0.03", "O 102 (GaZn3) 3.87 -0.39 -0.12", "O 161 (InGaZn) 3.88 0.02 -0.19"]}, "initial-state_shifts_in_r²SCAN_of_the_cell's_95_O": {"mean_change_from_the_perfect_film_of_the_11_within_4_Å_eV": -0.06, "greatest_eV": {"here": 0.91, "at_the_same_sites_in_the_perfect_film": 1.0}, "number_over_+0.8_eV": {"here": 3, "at_the_same_sites_in_the_perfect_film": 3}}, "rough_addition_to_the_shifts_beside_the_defect_if_it_were_alone,_with_no_background_or_free_carriers,_as_a_point_charge_in_the_film's_calculated_static_permittivity_eV": 0.37, "mean_seconds_for_one_hole_on_16_vCPUs,_with_the_last_two_starting_from_r²SCAN's_orbitals": {"the start in PBEsol": 230, "r²SCAN": 420, "LAK": 650, "HSE06": 3058}, "run_times": ["r²SCAN ground state, with core levels and field gradients, in VASP, 2 runs (167 to 168 atoms): 448 to 914 s each on 16 vCPUs (AMD EPYC, Intel Xeon).", "single points with a core hole in r²SCAN, then LAK, then HSE06, in VASP, 2 runs (167 atoms): 3,704 to 5,014 s each on 16 vCPUs (AMD EPYC).", "LAK ground state, with core levels and field gradients, in VASP (167 atoms): 958 s on 16 vCPUs (AMD EPYC).", "HSE06 ground state, with core levels and field gradients, in VASP (167 atoms): 2,733 s on 16 vCPUs (Intel Xeon)."]}